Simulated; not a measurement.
{"formula": "Cs4SrU3O12", "space_group": "Im-3m", "property": "band gap", "method": {"name": "HSE06, without phonons or spin–orbit coupling, but for the values that name the coupling", "program": "dft", "known_error": "In our three tests on gaps that end in an empty f level, HSE06 without spin–orbit coupling lay 0 to 1.1 eV above the measured optical gap."}, "notes": ["Whether the gap is direct is left open, since the calculated cell is nearly 4 copies of a smaller one, whose bands it folds together.", "The change that spin–orbit coupling makes to the gap is from HSE06 made self-consistent with it."], "values": {"band_gap_eV": 3.66, "gap_type": null, "least_direct_gap_eV": null, "band_gap_with_spin_orbit_eV": 2.93}, "structure": {"cell": {"a": 8.902}, "sites": [["Cs", "8c", 0.25, 0.25, 0.25], ["Sr", "2a", 0, 0, 0], ["U", "6b", 0, 0.5, 0.5], ["O", "12d", 0.25, 0, 0.5], ["O", "12e", 0.2835, 0, 0]], "relaxed_in": "r²SCAN", "starting_structure": "a calculated one from the Alexandria database"}, "ground_state": {"method": "r²SCAN", "program": "dft", "energy_above_hull_meV_per_atom": 23, "band_gap_eV": 2.11, "band_gap_with_spin_orbit_eV": 1.55, "magnetic_order": "none"}, "run_times": {"this_property": ["HSE06 single point with band energies, 2 runs (20 atoms, 3×3×3 k-mesh): 27 s (bands at 1 k-point) and 69 s (bands at 3 k-points) on 16 vCPUs.", "HSE06+SOC single point with band energies (20 atoms, 3×3×3 k-mesh, bands at 1 k-point): 2.0 min on 32 vCPUs (AMD EPYC).", "Together these used 90 vCPU-minutes."]}}